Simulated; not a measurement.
{"formula": "MgGeO3", "space_group": "Cmcm", "property": "electronic permittivity and Born charges", "method": {"name": "HSE06 perturbation theory, with the ions held, on the structure from r²SCAN", "program": "dft", "known_error": "In our tests of HSE06 on 19 crystals without moments, the electronic permittivity was typically 2% from the measured one, and at worst 35% too low."}, "notes": ["The indices and the reflectance, at normal incidence, hold well below the gap and above the vibrations, and the polarisability is by Clausius and Mossotti's relation. A single permittivity is a mean over directions, and the single index and the reflectance follow from the mean electronic permittivity. The principal indices are listed lowest first, and the birefringence is their spread.", "Tensors have x along a and y in the plane of a and b, and a Born tensor is that of the atom at its site's listed position, with a row for each direction of the field. An element's sites are numbered in the structure's order.", "The structure's stability wasn't tested in HSE06.", "The remaining notes are on the crystal's structure and ground state.", "The gap in r²SCAN is typically 20 to 30% too narrow, by our tests."], "caution": "The crystal's structure or ground state is in some doubt; see the notes after the results.", "values": {"electronic_permittivity": 3.56, "refractive_index": 1.89, "principal_refractive_indices": [1.843, 1.881, 1.936], "birefringence": 0.093, "reflectance_below_the_gap": 0.094, "electronic_polarisability_Å3_per_formula_unit": 5.0, "electronic_permittivity_tensor": [[3.75, 0, 0], [0, 3.4, 0], [0, 0, 3.54]], "born_charges_e": [{"site": "Mg", "mean": 2.33, "tensor": [[2.12, 0, 0], [0, 2.6, 0], [0, 0, 2.27]]}, {"site": "Ge", "mean": 3.89, "tensor": [[4.49, 0, 0], [0, 3.12, -0.16], [0, -0.52, 4.06]]}, {"site": "O1", "mean": -2.03, "tensor": [[-1.62, 0, 0], [0, -1.72, 0], [0, 0, -2.74]]}, {"site": "O2", "mean": -2.1, "tensor": [[-2.49, 0, 0], [0, -2.0, 0.2], [0, 0.24, -1.79]]}]}, "measured": ["Measured on MgGeO3 (phase not stated): refractive index 1.759 (at 589 nm, greatest principal value).", "Measured on MgGeO3 (phase not stated): refractive index 1.741 (at 589 nm, least principal value)."], "structure": {"cell": {"a": 2.809, "b": 9.342, "c": 6.931}, "sites": [["Mg", "4c", 0, 0.26, 0.25], ["Ge", "4a", 0, 0, 0], ["O", "4c", 0, 0.9169, 0.25], ["O", "8f", 0, 0.3691, 0.5599]], "relaxed_in": "r²SCAN", "starting_structure": "a calculated one from the Materials Project"}, "ground_state": {"method": "r²SCAN", "program": "dft", "energy_above_hull_meV_per_atom": 140, "magnetic_order": "none"}, "notes_on_the_results": {"notes": ["The remaining notes are on the crystal's structure and ground state.", "The crystal lies 140 meV per atom above another structure of this formula, a measured one (COD 9000963) in space group C2/c."]}, "run_times": {"this_property": ["HSE06 single point (10 atoms, 45 k-points): 8 s on 16 vCPUs (AMD EPYC).", "HSE06 DFPT permittivity and Born charges with their ground state, 2 runs (10 atoms): 2.5 min (45 k-points) and 4.5 min (108 k-points) on 16 vCPUs (AMD EPYC).", "Together these used 1.9 vCPU-hours."]}}